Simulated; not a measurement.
{"formula": "TiNb2V2B6", "space_group": "Cmmm", "property": "orbital make-up of the electronic states", "method": {"name": "r²SCAN, with Löwdin's projections of the states", "program": "our DFT code", "known_error": "In our tests on 61 crystals, our DFT code and VASP agreed within 0.05 eV on a centre and 1 point on a share nine times in ten, but another choice of orbitals often changes a share by 10 to 60% of itself, and typically moves a centre by 0.1 eV, or by 0.3 for an early metal's d and 0.7 for a metal's p."}, "notes": ["Our DFT code projects the states on free atoms' orbitals, made orthogonal by Löwdin's method, and our own script averages over energy, so counts and shares are approximate.", "A shell's centre is the mean energy of the middle 80% of its filled states, over all its element's atoms, and its marks are the means around their 10% and 90% points. Its count includes its share of the bonds, so a formally empty shell has one too.", "Energies are from the Fermi level, and states are counted down to −17 eV. A shell may have gaps between its marks, so its centre is a mean and needn't be a level. Weight in a distant band can pull a mark far out, and the centre too.", "Densities of states are of both spins, and are converged to about 5%, except beside narrow peaks and in dips. Those at the Fermi level are averaged over about 0.1 eV, so beside a steep edge they take in its tail.", "The rest of the states lies in shells that aren't named, such as most elements' outer s, or in no orbital, as between the atoms. Most metals' empty p shells aren't projected on, so their neighbours' counts and shares take in part of that weight."], "values": {"filled_shells": {"Ti 3d": {"electrons_per_atom": 2.9, "centre_eV": -3.16, "lower_mark_eV": -8.2, "upper_mark_eV": -0.9}, "Nb 4d": {"electrons_per_atom": 4.1, "centre_eV": -3.25, "lower_mark_eV": -7.4, "upper_mark_eV": -1.0}, "V 3d": {"electrons_per_atom": 3.8, "centre_eV": -2.36, "lower_mark_eV": -5.5, "upper_mark_eV": -0.7}, "B 2p": {"electrons_per_atom": 2.6, "centre_eV": -4.68, "lower_mark_eV": -9.1, "upper_mark_eV": -2.2}}, "states_at_the_fermi_level_per_eV_per_atom": 0.22, "mean_states_per_eV_per_atom_in_ranges_from_the_fermi_level": {"−1.5 to 0 eV": 0.3, "−0.3 to 0 eV": 0.18, "0 to 0.3 eV": 0.28, "0 to 1.5 eV": 0.42}, "shares_at_the_fermi_level_percent": {"V 3d": 51, "Nb 4d": 24, "Ti 3d": 12, "B 2p": 10, "the rest": 2}, "states_at_the_fermi_level_per_eV_per_atom_of_its_element": {"Ti 3d": 0.3, "Nb 4d": 0.29, "V 3d": 0.61, "B 2p": 0.039}}, "structure": {"cell": {"a": 3.059, "b": 22.099, "c": 3.184}, "sites": [["Ti", "2a", 0, 0, 0], ["Nb", "4j", 0, 0.1911, 0.5], ["V", "4i", 0, 0.3883, 0], ["B", "4i", 0, 0.2725, 0], ["B", "4j", 0, 0.0818, 0.5], ["B", "4j", 0, 0.4602, 0.5]], "relaxed_in": "r²SCAN", "starting_structure": "a calculated one from the Open Quantum Materials Database"}, "ground_state": {"method": "r²SCAN", "program": "our DFT code", "energy_above_hull_meV_per_atom": 44, "magnetic_order": "none"}, "notes_on_the_results": {"notes": ["Within 1.5 eV of the Fermi level the density of states, per eV and atom and averaged over about 0.1 eV, is highest (0.65) at the lower end of that range. Within 1.5 eV of the Fermi level it is lowest (0.17) at −0.30 eV."]}, "run_times": {"this_property": ["Our DFT code, r²SCAN single point with density of states (11 atoms, 1,584 k-points, 10,164-point k-mesh for the density of states): 42 s on 16 vCPUs (AMD EPYC)."]}}